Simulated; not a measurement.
{"material": "Fm-3m Ni(111) on Fm-3m Pd(111)", "family": "joints between two conductors", "design": {"substrate": "Pd", "film": "Ni", "fit": 1}, "method": "One abrupt interface between two stoichiometric slabs in vacuum, at 0 K, with the film strained to the substrate. Indices are on the axes of each space group's standard setting. Each crystal was relaxed beforehand in r²SCAN+rVV10 in VASP. The learned potential PET-MAD ranked its faces and endings, and with D3 chose the arrangement, and but for magnetic metals and some other magnets set the film's thinning and inner displacements and each slab's far face, which DFT holds as they are. r²SCAN+rVV10 in our DFT code (PAW, 480 eV, dipole correction) relaxed up to 6 Å on each side of the interface, and the same atoms of each slab alone, for up to three pairs of endings. The values are those of the pair with the highest work of separation less the cost of its two cuts, which is the potential's less what the bare slabs gain in DFT.", "check_against_measurements": {"summary": "The works were compared with published values for 30 pairs. The 6 pairs of solid elements, whose values rest on estimated surface energies, were 0.27 J/m² off (root mean square), but the 24 of a metal on a carbide, nitride or boride, mostly measured as liquid drops and then raised by 28% (the median by which the solid metals' calculated surface energies exceed their liquids' measured surface tensions), were 1.3 J/m² too high on average, and their differences hardly beat predicting none (1.15 against 1.26 J/m²). The work functions of 41 faces, nearly all of elements, were 0.31 eV off, and 0.11 eV too low on average. Works between other compounds, and the distance, are unchecked. About a fifth of the library was added after this comparison: most of its magnets, ordered alloys and semimetals, every crystal of over 24 atoms, and those with Pr, Nd or a noble gas.", "properties": {"work of separation": {"bar": "missed, with an error in a change of 1.18 J/m², against a bar of 0.45 and 1.44 for predicting no change", "least_change_taken_as_resolved": "1.45 J/m²"}, "contact potential": {"bar": "missed, with an error in a change of 0.41 eV, against a bar of 0.30 and 0.82 for predicting no change", "least_change_taken_as_resolved": "0.45 eV"}}}, "warnings": ["Nothing tests how far the two crystals would react in time, or whether this interface could be grown. Other faces, endings or oxygen contents can give very different values."], "caution": "Some of these results are doubtful; see the notes after them.", "substrate": {"formula": "Pd", "space_group": "Fm-3m", "lattice_lengths_A": [3.897, 3.897, 3.897], "face": "(111)", "cells_in_the_ending": 1, "outer_planes_before_relaxing": "Pd, Pd at 2.3 Å", "bare_work_function_eV": 5.33}, "film": {"formula": "Ni", "space_group": "Fm-3m", "lattice_lengths_A": [3.469, 3.469, 3.469], "face": "(111)", "cells_in_the_ending": 1, "outer_planes_before_relaxing": "Ni, Ni at 2.0 Å", "note": "The lattice lengths are the unstrained crystal's, and the bare levels the strained film's.", "bare_work_function_eV": 5.11}, "fit": "4 cells of Ni(111) on 3 of Pd(111), with [1-10] along [1-21], in 19.7 Å² and 42 atoms; the film is strained by −2.7% and −2.7% in the plane and +3.0% along its normal", "values": {"work_of_separation_J_per_m2": 4.25, "shortest_distance_across_A": 2.38, "contact_potential_eV": -0.22}, "standard_errors": {}, "definitions": {"work_of_separation_J_per_m2": "The energy to part the interface into two relaxed slabs, with the film still strained.", "shortest_distance_across_A": "The shortest distance between an atom of the substrate and one of the film.", "contact_potential_eV": "The film's work function less the substrate's, on the bare faces that join."}, "search": ["the learned potential PET-MAD, with D3's dispersion, relaxed 32 placings, and has a work of separation of 4.24 J/m² for this one", "in the search, ferromagnetic Ni kept its bulk's structure throughout"], "other_endings": [], "bonding": "shortest distance across 2.38 Å (Ni–Pd, the film's atom first); contacts within 1.17 times their covalent radii and 0.7 Å of both atoms' shortest: Ni–Pd 35.5 per nm² at 2.38–2.60 Å", "structure": {"cell_A": [[0.0, 4.773, 0.0], [-4.134, -2.387, 0.0], [0.0, 0.0, 38.4]], "symbols": "Pd Pd Pd Pd Pd Pd Pd Pd Pd Pd Pd Pd Pd Pd Pd Pd Pd Pd Ni Ni Ni Ni Ni Ni Ni Ni Ni Ni Ni Ni Ni Ni Ni Ni Ni Ni Ni Ni Ni Ni Ni Ni", "substrate_atoms": 18, "positions_from_the_learned_potential_A": [[-1.38, 0.8, 7.32], [-2.75, 1.59, 9.58], [0.0, 4.77, 11.81], [-1.37, 0.8, 14.03], [-2.76, 1.6, 16.27], [-2.74, 0.02, 18.56], [-2.75, 3.18, 7.32], [-4.13, -0.8, 9.58], [-1.38, 2.39, 11.81], [-2.75, -1.58, 14.04], [-4.11, -0.79, 16.27], [-4.12, -2.37, 18.57], [-4.13, 0.8, 7.32], [-1.38, 3.97, 9.58], [-2.76, -0.0, 11.81], [-4.13, 0.8, 14.04], [-1.36, -0.77, 16.27], [-1.37, 2.41, 18.43], [-2.04, 1.22, 31.08], [-2.73, 2.41, 29.01], [-3.42, 1.22, 26.95], [-2.04, 1.22, 24.89], [-2.73, 2.41, 22.83], [-3.42, 1.22, 20.76], [-2.04, -1.17, 31.08], [-2.73, 0.03, 29.01], [-3.42, -1.17, 26.95], [-2.04, -1.17, 24.89], [-2.73, 0.03, 22.83], [-3.42, -1.17, 20.76], [-4.1, 0.03, 31.08], [-0.66, 3.61, 29.01], [-1.35, 2.41, 26.95], [-4.1, 0.03, 24.89], [-0.66, 3.61, 22.83], [-1.35, 2.41, 20.76], [-4.1, -2.36, 31.08], [-0.66, 1.22, 29.01], [-1.35, 0.03, 26.95], [-4.1, -2.36, 24.89], [-0.66, 1.22, 22.83], [-1.35, 0.03, 20.76]], "relaxed_positions_A": [[-1.38, 0.8, 7.32], [-2.75, 1.59, 9.58], [0.0, 4.77, 11.81], [-1.38, 0.8, 14.04], [-2.75, 1.6, 16.29], [-2.75, 0.02, 18.57], [-2.75, 3.18, 7.32], [-4.13, -0.8, 9.58], [-1.38, 2.39, 11.81], [-2.75, -1.58, 14.04], [-4.12, -0.79, 16.29], [-4.13, -2.37, 18.58], [-4.13, 0.8, 7.32], [-1.38, 3.97, 9.58], [-2.76, 0.0, 11.81], [-4.13, 0.8, 14.04], [-1.37, -0.78, 16.29], [-1.38, 2.41, 18.52], [-2.03, 1.23, 31.01], [-2.72, 2.43, 28.95], [-3.41, 1.23, 26.89], [-2.04, 1.22, 24.85], [-2.74, 2.41, 22.83], [-3.42, 1.22, 20.76], [-2.03, -1.15, 31.01], [-2.72, 0.04, 28.95], [-3.41, -1.15, 26.89], [-2.04, -1.16, 24.85], [-2.73, 0.02, 22.79], [-3.42, -1.17, 20.76], [-4.1, 0.04, 31.01], [-0.65, 3.62, 28.95], [-1.34, 2.43, 26.89], [-4.1, 0.03, 24.85], [-0.66, 3.61, 22.83], [-1.35, 2.41, 20.9], [-4.1, -2.35, 31.01], [-0.65, 1.23, 28.95], [-1.34, 0.04, 26.89], [-4.1, -2.36, 24.86], [-0.66, 1.21, 22.83], [-1.36, 0.03, 20.76]], "largest_force_eV_per_A": 0.055}, "notes_on_the_results": {"warnings": ["The joined cell's moment differs from its parts' by more than an interface usually changes it, so the work includes a change of magnetic state."]}, "run_times": ["structure search with the learned potential PET-MAD and D3 (42 atoms): 53 s on 16 vCPUs (Intel Xeon).", "r²SCAN+rVV10 relaxation of a slab in our DFT code, 3 runs (18 to 42 atoms): 22 to 649 s each on 16 vCPUs (Intel Xeon).", "r²SCAN+rVV10 single point of a slab in our DFT code, 3 runs (18 to 42 atoms): 58 to 1,012 s each on 16 vCPUs (Intel Xeon)."]}